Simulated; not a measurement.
{"formula": "TiTe2", "space_group": "P-3m1", "property": "relaxed structure and ground state", "method": {"name": "r²SCAN+D3", "program": "dft", "in_general": "The crystal is relaxed with density functional theory in a plane-wave PAW code, using r²SCAN+D3, with spin. That is r²SCAN, a meta-GGA functional, with the D3(BJ) correction for dispersion forces. DFT starts from a learned potential's guess (PET-MAD or PET-OMat) where that lies near the starting structure, and from the starting structure too where the guess goes far. A few collinear magnetic orders are tried wherever a moment survives, and the relaxation keeps the starting symmetry unless such an order lowers it. All this is at 0 K, for perfectly ordered crystals, without zero-point energy, spin–orbit coupling or a Hubbard U. D3 adds an attraction between pairs of atoms, whose strength goes by their elements and their numbers of neighbours. It is used with Becke–Johnson damping and without its three-body term. D4 has one, but its pair terms differ too, since they depend on charges and have other fitted numbers. In the binding between layers, chains or molecules, that difference outweighed the triples in about half of 38 crystals that we compared. For some elements the pairs' strength can change abruptly with the number of neighbours, which put steps of up to 75 meV per atom in the energies of their measured crystals as we scaled the cells. Such steps turned up with Cr, Mn, Fe, Co, Ni, Ge, Mo, Tc, Ru, Pd, In, Sn, W, Re, Tl and Pb, though seldom with some of them."}, "structure": {"cell": {"a": 3.771, "c": 6.586}, "sites": [["Ti", "1a", 0, 0, 0], ["Te", "2d", "1/3", "2/3", 0.2577]], "relaxed_in": "r²SCAN+D3", "starting_structure": "a measured one from the Crystallography Open Database", "before_relaxation": {"space_group": "P-3m1", "cell": {"a": 3.777, "c": 6.498}, "sites": [["Ti", "1a", 0, 0, 0], ["Te", "2d", "1/3", "2/3", 0.2628]]}}, "values": {"volume_Å3_per_atom": 27.04, "density_g_per_cm3": 6.2, "formation_energy_eV_per_atom": -0.819, "band_gap_eV": 0.0, "magnetic_order": "none"}, "measured": ["Measured at an unlisted temperature: a = 3.777 Å and c = 6.498 Å (Arnaud and Chevreton, Journal of Solid State Chemistry, 1981; COD 1008063). The relaxed volume is 1.0% larger. In the measured cell, the relaxed fractional coordinates put every atom within 0.04 Å of its measured place."], "notes_on_the_results": {"notes": ["Relaxed TiTe₂: space group P-3m1, 3 atoms in the primitive cell, 27.04 Å³ per atom, 6.20 g/cm³", "Neighbours: Ti has 6 Te at 2.76 Å [TiTe₆ octahedron, angles 86 to 94°]. Te has 3 Ti at 2.76 Å. The shortest Ti–Ti distance is 3.77 Å.", "The strongest bonds, judged by their lengths, form layers, and the shortest contact between those is Te–Te at 3.86 Å.", "Formation energy: −0.819 eV per atom, from ω-Ti (space group P6/mmm; r²SCAN+D3 puts this form 22 meV per atom lower than hcp Ti) and trigonal Te (space group P3_121).", "Magnetism: no moments. No lower state came from starting with parallel spins. The first, coarse run had moments, which died in the relaxation.", "Band gap (r²SCAN+D3): none, so it is a metal. The density of states at the Fermi level, averaged over about 0.1 eV, is 0.42 per eV per atom."]}, "run_times": {"this_calculation": ["r²SCAN+D3 single point, 4 runs (3 atoms): from 4 s (450 k-points, light settings) to 9 s (450 k-points, spin-polarised, light settings) on 4 vCPUs (AMD EPYC), summing to 26 s.", "r²SCAN+D3 relaxation, 2 runs (3 atoms, 576 k-points, spin-polarised, 6 steps): 17 to 28 s each on 4 vCPUs.", "r²SCAN+D3 relaxation (3 atoms, 3,000 k-points, 5 steps): 21 s on 16 vCPUs (Intel Xeon).", "r²SCAN+D3 single point with band energies (3 atoms, 648 k-points, bands at 320 k-points): 12 s on 4 vCPUs (Intel Xeon).", "s-dftd3, D3 dispersion energies at several volumes (3 atoms): 2 s on 4 vCPUs (AMD EPYC).", "Together these used 11 vCPU-minutes."]}}